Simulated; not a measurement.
{"title": "an adsorbed IrO taking O from the terrace, and leaving as IrO₂, on Ir(111) with 4 O on the cell's terrace", "sort": "a metal adatom's uptake of a ligand, and its desorption", "process": "chemical etching, by neutral molecules or atoms in a vacuum, with no ions, light or solvent", "equation": "*IrO + *O → IrO₂(g)", "notation": "A star marks an atom or group that is bound to the metal, and (g) one molecule in the gas. The adatom is written with every ligand that touches it, whether or not that also touches the terrace.", "surface": "Ir(111), with one Ir adatom as *IrO, and 4 further O on the terrace in each cell (3.9 per nm²). A learned potential relaxed 240 arrangements, and DFT 3 of the lowest that have just those ligands on the adatom, a further O near it and a whole terrace. The lowest that kept those ligands and the terrace in DFT began the search for paths. But the energies count from a form that r²SCAN+rVV10 puts about 0.15 eV lower. It came from a later check, which compared the minima that DFT had already met with any new ones that a learned potential proposed and DFT relaxed, with the further O at any distance. Another may be lower still.", "series": [{"series": "A metal's adatom takes a ligand from the terrace and desorbs (the element that it takes: O; the atoms of that element that it already has: 1; its other ligands, which are O atoms: 0; the atoms of that element on the cell's terrace: 4)", "what_changes": "the metal and its face", "here": "Ir on Ir(111)"}, {"series": "A metal's adatom takes a ligand from the terrace and desorbs (the metal and its face: Ir on Ir(111); the atoms of that element that it already has: 1; its other ligands, which are O atoms: 0; the atoms of that element on the cell's terrace: 4)", "what_changes": "the element that it takes", "here": "O"}, {"series": "A metal's adatom takes a ligand from the terrace and desorbs (the metal and its face: Ir on Ir(111); the element that it takes: O; its other ligands, which are O atoms: 0; the atoms of that element on the cell's terrace: 4)", "what_changes": "the atoms of that element that it already has", "here": 1}, {"series": "A metal's adatom takes a ligand from the terrace and desorbs (the metal and its face: Ir on Ir(111); the element that it takes: O; the atoms of that element that it already has: 1; its other ligands, which are O atoms: 0)", "what_changes": "the atoms of that element on the cell's terrace", "here": 4}], "method": {"slab": "The slab was cut from the bulk crystal, with 4 atomic layers. The lowest 2 are held at the bulk's places. For this record DFT relaxed all but the 32 held atoms of the slab's 70 (Ir₆₅O₅), in a periodic cell of 10.84 by 10.84 Å at 120° (1.02 nm²) that is 22.5 Å high.", "dft": "Plane-wave PAW DFT, with a cutoff of 570 eV (around which the plane waves fade out), a 3×3 mesh of k-points shifted from Γ by 0.5 and 0.5 of a step, Gaussian smearing of 0.2 eV and a dipole correction. Each gas is one molecule in a box, at the same cutoff. Structures were converged on r²SCAN+rVV10's own forces, to 0.03 eV/Å unless a doubt says otherwise, by our optimiser, in which a learned potential only chooses the next point. Each energy is then a single point with a search for lower electronic states, magnetic ones included. The values in rev-vdW-DF2 and RPBE are such single points on r²SCAN+rVV10's structures, and not those methods' own minima or saddles. RPBE has no dispersion term, so can put a state that dispersion binds, as it does a large adsorbed molecule, far too high.", "search": "Paths were searched with the potential PET-MAD (PET-MAD-S 1.6, learned from r²SCAN without spin), with D3(BJ) added. From 4 choices of reacting atoms it relaxed 382 poses with the bonds half made, tried to climb from 6 of them to saddles, and drove the bonds from 40 other starts, and found 42 paths, repeats included. The choices were of these sorts: with O pulled along the terrace; with O pulled off the terrace. 6 of the lowest paths were then tried in DFT. The record gives the lowest, preferring those without side reactions. Each saddle has a negative curvature in DFT, and was followed down on both sides. A lower path, or another reaction altogether, may exist. Beside those counts, a second search from 44 new starts, with another learned potential, offered DFT one further path. A further search with the first potential set a terrace's O down all around the group, and pulled it in from 3 places where it came to rest. That gave no path, or none that looked clearly better, for DFT to follow. The path leaves out a move of over 1 Å on the terrace. So a learned potential tried 262 hops, turns and uptakes, in search of a whole route, with any minima that the terrace's symmetry or an exchange of like atoms relates taken as one. DFT sized 1 route, by a few steps of relaxation at new minima, and across the proposed modes of new saddles.", "zero_point_terms": "They are harmonic, from the vibrations of 9 atoms at and around the reacting bonds, with all the others held.", "warnings": "The optimiser's points go through the program's interface for dynamics, which can warn of a trajectory's energy whenever the search jumps to an unrelated structure. A real change of electronic state at a given structure shows against its single point, and is then listed as a doubt."}, "known_errors": ["This sort of step hasn't been checked against measurements. In a related check of 14 measured bonds of H, O, Cl and I atoms to metals, r²SCAN+rVV10 overbound by a mean 12% (28% in the four with a halogen), where RPBE erred by 5%.", "In 25 such steps whose site and path were searched again, from other seeds and harder, the barrier moved by a mean 0.09 eV (16%). It fell by 0.1 to 0.2 eV in four, and rose by 0.1 to 0.5 eV in six. ", "Energies are electronic ones, extrapolated to no smearing, with no zero-point, thermal or entropy terms and no spin–orbit coupling. They hold for this slab and coverage, and the slab's size wasn't varied for this case.", "The adatom stands for one that a step edge, an ion or earlier etching has supplied, and the cost of making it isn't included. Real metals often etch through a thicker reacted layer, or as dimers and trimers, which weren't calculated.", "In tests on other adsorbates, a slab of six planes bound them more strongly than this one, by a mean 0.11 eV in r²SCAN+rVV10 (5% for CO)."], "doubts": ["The leaving molecule has an open shell, for which semilocal DFT without spin–orbit coupling is less sure. That bears only on the energies to the gas.", "Some of these results are doubtful; see the notes after them."], "reacting_bonds": {"mechanism_searched": "The adatom binds one more O, which may also stay bound to the terrace. The path ends at the adsorbed IrO₂, if that has a minimum, and the desorption is then given only as an energy.", "bonds_to_form": ["Ir65–O68"], "bonds_free_to_break_or_stay": ["Ir60–O68", "Ir61–O68"]}, "outcome": "One saddle was found on the path. The step's largest rise is from the surface before the step to the products apart. The barrier counts from before a move of 4.1 Å to the path's start, whose own saddle wasn't located. At the path's end the new ligand is on 2 terrace atoms.", "values": [{"quantity": "barrier", "definition": "The energy of the saddle less that of the surface before the step. The path itself starts 0.54 eV above the latter, and no saddle between those two was converged.", "eV": {"r²SCAN+rVV10": 0.98, "rev-vdW-DF2": 0.87, "RPBE": 0.86}, "agreement": "The slab's 2 methods with dispersion span 0.11 eV, or 11% of r²SCAN+rVV10's value.", "zero_point_term_to_add_eV": {"r²SCAN+rVV10": -0.03}}, {"quantity": "reverse barrier", "definition": "The energy of the saddle less that of the path's end.", "eV": {"r²SCAN+rVV10": 0.51, "rev-vdW-DF2": 0.46, "RPBE": 0.47}, "agreement": "The slab's 2 methods with dispersion span 0.05 eV, or 10% of r²SCAN+rVV10's value.", "zero_point_term_to_add_eV": {"r²SCAN+rVV10": -0.02}}, {"quantity": "largest rise", "definition": "Each method's own largest rise from one state to a later one, between the reactants and the products, among the states that it calculated. In r²SCAN+rVV10 it's from the surface before the step to the products apart.", "eV": {"r²SCAN+rVV10": 4.25, "rev-vdW-DF2": 3.77, "RPBE": 2.56}, "agreement": "The slab's 2 methods with dispersion span 0.48 eV, or 11% of r²SCAN+rVV10's value.", "zero_point_term_to_add_eV": {"r²SCAN+rVV10": -0.04}}, {"quantity": "reaction energy", "definition": "The energy of the products apart less that of the surface before the step. It's negative where the step releases energy. The surface after is the lowest of 3 relaxed forms.", "eV": {"r²SCAN+rVV10": 4.25, "rev-vdW-DF2": 3.77, "RPBE": 2.56}, "agreement": "The slab's 2 methods with dispersion agree on the sign, and span 0.48 eV, or 11% of r²SCAN+rVV10's value. RPBE, without dispersion, has the same sign as r²SCAN+rVV10.", "zero_point_term_to_add_eV": {"r²SCAN+rVV10": -0.04}}, {"quantity": "reaction energy before anything leaves", "definition": "The energy of the path's end less that of the surface before the step. The path's end may not be the adsorbed product's lowest form.", "eV": {"r²SCAN+rVV10": 0.47, "rev-vdW-DF2": 0.41, "RPBE": 0.39}, "agreement": "The slab's 2 methods with dispersion agree on the sign, and span 0.06 eV, or 13% of r²SCAN+rVV10's value. RPBE, without dispersion, has the same sign as r²SCAN+rVV10.", "zero_point_term_to_add_eV": {"r²SCAN+rVV10": -0.01}}, {"quantity": "desorption energy of what leaves", "definition": "The energy of the products apart less that of the path's end. It includes the surface's relaxation afterwards, and no barrier to it was searched for. The path's end may not be the adsorbed product's lowest form.", "eV": {"r²SCAN+rVV10": 3.77, "rev-vdW-DF2": 3.37, "RPBE": 2.17}, "agreement": "The slab's 2 methods with dispersion agree on the sign, and span 0.40 eV, or 11% of r²SCAN+rVV10's value. RPBE, without dispersion, has the same sign as r²SCAN+rVV10.", "zero_point_term_to_add_eV": {"r²SCAN+rVV10": -0.04}}, {"quantity": "reaction energy to the lowest adsorbed product found", "definition": "The energy of the lowest adsorbed product of a separate search, to which no path was calculated, less that of the surface before the step. In it the adatom is on 3 terrace atoms, and has O at 1.70 Å (clear of the terrace) and O at 1.84 Å (on 1 terrace atom).", "eV": {"r²SCAN+rVV10": -0.03, "rev-vdW-DF2": -0.09, "RPBE": -0.17}, "agreement": "The slab's 2 methods with dispersion agree on the sign, and span 0.06 eV."}, {"quantity": "desorption energy from the lowest adsorbed product found", "definition": "The energy of the products apart less that of this adsorbed product. No barrier to it was searched for.", "eV": {"r²SCAN+rVV10": 4.28, "rev-vdW-DF2": 3.86, "RPBE": 2.73}, "agreement": "The slab's 2 methods with dispersion agree on the sign, and span 0.42 eV, or 10% of r²SCAN+rVV10's value. RPBE, without dispersion, has the same sign as r²SCAN+rVV10."}], "rate_constants": {"about": "log₁₀ of rates in s⁻¹ over one saddle at one site, by harmonic transition-state theory. Each takes its method's energies, and r²SCAN+rVV10's quantum vibrations of the atoms that the zero-point terms cover, with those under 50 cm⁻¹ raised to that. The spread is that of the methods with dispersion. It isn't the whole error, since tunnelling, other paths, anharmonic motion and the other atoms' entropy are left out. None is given where a barrier is too low for the theory, or from a molecule that the method binds by under 3kT. They haven't been checked against measurements, and aren't rates of growth or etching.", "tables": [{"of": "From the surface before the step over the saddle. The products lie above this saddle, so the whole step can be far slower.", "rates": [{"celsius": 25, "log10_per_second": {"r²SCAN+rVV10": -3.2, "rev-vdW-DF2": -1.4, "RPBE": -1.2}, "spread_in_decades": 1.8}, {"celsius": 250, "log10_per_second": {"r²SCAN+rVV10": 3.8, "rev-vdW-DF2": 4.9, "RPBE": 5.0}, "spread_in_decades": 1.1}, {"celsius": 600, "log10_per_second": {"r²SCAN+rVV10": 7.6, "rev-vdW-DF2": 8.2, "RPBE": 8.3}, "spread_in_decades": 0.6}]}, {"of": "Backwards from the path's end over the saddle.", "rates": [{"celsius": 25, "log10_per_second": {"r²SCAN+rVV10": 4.5, "rev-vdW-DF2": 5.2, "RPBE": 5.0}, "spread_in_decades": 0.7}, {"celsius": 250, "log10_per_second": {"r²SCAN+rVV10": 8.1, "rev-vdW-DF2": 8.5, "RPBE": 8.4}, "spread_in_decades": 0.4}, {"celsius": 600, "log10_per_second": {"r²SCAN+rVV10": 10.1, "rev-vdW-DF2": 10.3, "RPBE": 10.3}, "spread_in_decades": 0.2}]}]}, "notes": ["In the surface after the step the other adsorbed O atoms are in the lowest arrangement that was relaxed for this record, so the energies to the gas include their rearranging."], "states": {"about": "All of these are r²SCAN+rVV10's, unless a key names another method. An atom's number is its place in the cell, and a bonded neighbour is any atom within about 1.3 times the sum of the covalent radii, which at a saddle can be a mere contact. Energies count from the surface before the step, with any arriving gas far away. An imaginary wavenumber is from DFT's curvature along a direction that the optimiser's model gave, so its size is a lower limit. Atoms' moments are Hirshfeld's. Where a molecule has no bound empty level, its LUMO is a state of its box. A d band's centre is taken from 10 eV below the Fermi level to 5 eV above. The dipole is the whole cell's, and is positive where its positive end is on top.", "in_order": [{"state": "the surface before the step", "is": "a minimum", "energy_eV": 0.0, "lengths_Å": {"Ir65–O68": 4.12, "Ir60–O68": 3.39, "Ir61–O68": 2.05}, "bonded_neighbours_Å": {"Ir60": "O70 2.03, 9 Ir at 2.66 to 2.76", "Ir61": "O68 2.05, O70 2.06, 9 Ir at 2.66 to 2.87", "Ir65": "O66 1.69, Ir52 2.45, Ir56 2.47, Ir53 2.48", "O68": "Ir64 2.01, Ir49 2.03, Ir61 2.05"}, "bader_charges_e": {"Ir60": 0.21, "Ir61": 0.46, "Ir65": 0.64, "O68": -0.81}, "work_function_eV": 6.22, "d_band_centres_from_the_fermi_level_eV": {"Ir60": -2.51, "Ir61": -2.66, "Ir65": -2.58}, "dipole_e_Å": -0.34}, {"state": "the path's start", "is": "a minimum", "energy_eV": 0.54, "lengths_Å": {"Ir65–O68": 3.17, "Ir60–O68": 2.01, "Ir61–O68": 3.34}, "other_bonds_since_the_reactants": "Ir50–O70, Ir56–O68, Ir57–O68 and Ir62–O70 formed, and Ir49–O68, Ir57–O70, Ir60–O70 and Ir64–O68 parted"}, {"state": "the saddle", "is": "a saddle", "energy_eV": 0.98, "lengths_Å": {"Ir65–O68": 2.46, "Ir60–O68": 2.64, "Ir61–O68": 3.71}, "angles_deg": {"Ir60–O68–Ir65": 137, "Ir61–O68–Ir65": 158}, "imaginary_wavenumber_per_cm": 219, "bonded_neighbours_Å": {"Ir60": "9 Ir at 2.64 to 2.79", "Ir61": "O70 2.02, 9 Ir at 2.66 to 2.77", "Ir65": "O66 1.70, Ir52 2.44, Ir53 2.45, Ir56 2.58", "O68": "Ir57 1.98, Ir56 2.04"}, "bader_charges_e": {"Ir60": 0.03, "Ir61": 0.22, "Ir65": 0.77, "O68": -0.77}, "work_function_eV": 6.23, "dipole_e_Å": -0.34, "other_bonds_since_the_reactants": "Ir50–O70, Ir56–O68, Ir57–O68 and Ir62–O70 formed, and Ir49–O68, Ir57–O70, Ir60–O70 and Ir64–O68 parted"}, {"state": "the path's end", "is": "a minimum", "energy_eV": 0.47, "lengths_Å": {"Ir65–O68": 1.95, "Ir60–O68": 3.02, "Ir61–O68": 4.08}, "bonded_neighbours_Å": {"Ir60": "9 Ir at 2.62 to 2.80", "Ir61": "O70 2.02, 9 Ir at 2.63 to 2.77", "Ir65": "O66 1.69, O68 1.95, Ir53 2.49, Ir52 2.57, Ir56 2.66", "O68": "Ir65 1.95, Ir56 2.06, Ir57 2.17"}, "bader_charges_e": {"Ir60": -0.02, "Ir61": 0.22, "Ir65": 0.95, "O68": -0.82}, "work_function_eV": 6.05, "dipole_e_Å": -0.24, "other_bonds_since_the_reactants": "Ir50–O70, Ir56–O68, Ir57–O68 and Ir62–O70 formed, and Ir49–O68, Ir57–O70, Ir60–O70 and Ir64–O68 parted"}, {"state": "the surface after the step", "is": "a minimum", "bonded_neighbours_Å": {"Ir60": "O67 2.03, 9 Ir at 2.70 to 2.76", "Ir61": "9 Ir at 2.64 to 2.76"}, "bader_charges_e": {"Ir60": 0.21, "Ir61": -0.05}, "work_function_eV": 5.83, "dipole_e_Å": -0.12}, {"state": "the leaving gas", "is": "a molecule of IrO₂", "lengths_Å": {"Ir65–O68": 1.68}, "bonded_neighbours_Å": {"Ir65": "O68 1.68, O66 1.68", "O68": "Ir65 1.68"}, "bader_charges_e": {"Ir65": 1.34, "O68": -0.67}, "moments_muB": {"molecule": 1.0, "Ir65": 0.83}, "homo_lumo_gap_eV": {"r²SCAN+rVV10": 1.33}}]}, "structures": {"about": "Positions in Å of the reacting groups and the atoms that hold them, with the vacuum along +z. The minima and saddles are r²SCAN+rVV10's. The slab is periodic in its plane, so two bonded atoms may be printed a cell apart.", "the path's start": "Ir52 1.26 3.88 12.59; Ir53 2.70 6.39 12.62; Ir56 4.08 3.85 12.75; Ir57 5.40 6.26 12.61; Ir60 6.79 3.94 12.61; Ir61 8.18 6.24 12.60; Ir65 2.39 4.86 14.50; O66 2.29 4.88 16.18; O68 5.51 4.74 13.94", "the saddle": "Ir52 1.28 3.91 12.62; Ir53 2.69 6.38 12.60; Ir56 4.14 3.84 12.69; Ir57 5.39 6.24 12.63; Ir60 6.81 3.94 12.55; Ir61 8.16 6.22 12.61; Ir65 2.57 4.81 14.48; O66 2.30 4.87 16.16; O68 4.99 5.01 14.13", "the path's end": "Ir52 1.36 3.96 12.62; Ir53 2.68 6.39 12.59; Ir56 4.16 3.83 12.65; Ir57 5.37 6.21 12.63; Ir60 6.84 3.93 12.54; Ir61 8.14 6.22 12.63; Ir65 2.70 4.91 14.60; O66 1.78 5.04 16.02; O68 4.61 5.02 14.27"}, "notes_on_the_results": {"doubts": ["The path's start lies 0.54 eV above the surface before the step. No path up to it was converged, so a higher saddle may lie there.", "The single point of the lowest adsorbed product has a force of 0.11 eV/Å, where the run that made its structure had 0.02. That run had no spin, and the single point has moments."]}, "run_times": ["search for an adatom's site with the learned potential PET-MAD and D3(BJ), 2 runs (70 atoms): 456 to 622 s each on 16 vCPUs (AMD EPYC, Intel Xeon).", "r²SCAN+rVV10 relaxation, with the learned potential PET-MAD choosing the steps, 12 runs (67 to 70 atoms): 139 to 410 s each on 16 vCPUs (AMD EPYC, AMD EPYC 9755, Intel Xeon, Intel Xeon 6975P-C).", "r²SCAN+rVV10 single point, with a search for lower electronic states, 14 runs (67 to 70 atoms): 807 to 8,787 s each on 16 vCPUs (AMD EPYC, AMD EPYC 9755, Intel Xeon).", "r²SCAN+rVV10 relaxations of a molecule in the DFT code, from several shapes and spins (3 atoms): 1,554 s on 8 vCPUs (AMD EPYC).", "starts for a second search with the learned potential PET-MAD and D3(BJ), 2 runs (70 atoms): 179 to 240 s each on 8 vCPUs (AMD EPYC, Intel Xeon).", "searches for saddles and their ends with a learned potential, and not DFT, 7 runs (70 atoms): 11 to 78 s each on one shared H100.", "single points on a second search's paths with the learned potential PET-MAD and D3(BJ), 2 runs (70 atoms): 22 to 23 s each on 4 vCPUs (Intel Xeon).", "search for the step's paths with the learned potential PET-MAD and D3(BJ), 2 runs (70 atoms): 728 to 843 s each on 16 vCPUs (AMD EPYC, Intel Xeon).", "r²SCAN+rVV10 search for saddles and their ends in the DFT code, with the learned potential PET-MAD choosing the steps (70 atoms): 2,756 s on 16 vCPUs (AMD EPYC).", "relaxations with the learned potential PET-MAD and D3(BJ) (67 atoms): 226 s on 8 vCPUs (AMD EPYC).", "r²SCAN+rVV10 relaxation of a molecule in the DFT code, with the learned potential PET-MAD choosing the steps, 2 runs (3 atoms): 68 to 140 s each on 8 vCPUs (Intel Xeon).", "r²SCAN+rVV10 single point of a molecule in the DFT code, with a search for lower electronic states, 2 runs (3 atoms): 40 to 91 s each on 8 vCPUs (AMD EPYC, Intel Xeon).", "rev-vdW-DF2 single point of a molecule in the DFT code, with a search for lower electronic states (3 atoms): 33 s on 8 vCPUs (AMD EPYC 9755).", "RPBE single point of a molecule in the DFT code, with a search for lower electronic states (3 atoms): 34 s on 8 vCPUs (Intel Xeon).", "rev-vdW-DF2 single point, with a search for lower electronic states, 2 runs (70 atoms): 522 to 664 s each on 16 vCPUs (AMD EPYC 9755, Intel Xeon).", "RPBE single point, with a search for lower electronic states, 2 runs (70 atoms): 493 to 659 s each on 16 vCPUs (AMD EPYC 9755, Intel Xeon).", "rev-vdW-DF2 single points on 3 structures in the DFT code, with a search for lower electronic states (70 atoms): 1,240 s on 16 vCPUs (AMD EPYC).", "RPBE single points on 3 structures in the DFT code, with a search for lower electronic states (70 atoms): 1,883 s on 16 vCPUs (Intel Xeon).", "r²SCAN+rVV10 force constants by finite differences in the DFT code, 4 runs (67 to 70 atoms): 1,748 to 5,377 s each on 16 vCPUs (AMD EPYC, AMD EPYC 9755, Intel Xeon).", "r²SCAN+rVV10 force constants by finite differences in the DFT code (3 atoms): 244 s on 8 vCPUs (AMD EPYC 9755).", "search for paths from an adatom's other sides with the learned potential PET-MAD and D3(BJ) (70 atoms): 473 s on 16 vCPUs (AMD EPYC).", "relaxations with a learned potential, and not DFT (70 atoms): 1 s on one shared H100.", "r²SCAN+rVV10 rough relaxation of a proposed saddle across its mode in the DFT code, with the learned potential PET-MAD choosing the steps, 2 runs (70 atoms): 220 to 253 s each on 16 vCPUs (AMD EPYC 9755).", "r²SCAN+rVV10 rough relaxation of a proposed minimum in the DFT code, with the learned potential PET-MAD choosing the steps (70 atoms): 185 s on 16 vCPUs (Intel Xeon 6975P-C)."]}